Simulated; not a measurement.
{"formula": "ErTiGe", "space_group": "P4/nmm", "property": "electric field gradients and quadrupole couplings", "method": {"name": "r²SCAN", "program": "our DFT code", "known_error": "In our tests on 74 crystals, none a known magnet or with a U, 83 quadrupole couplings lay typically 10% from the measured ones, but small ones can be far off, and in four salts with nearly degenerate d orbitals Fe's Mössbauer splittings were mostly 1.6 to 3 times too large."}, "notes": ["The gradients are for atoms at rest. Vzz is the tensor's principal value of largest size. A coupling is the size of eQVzz/h, for the isotope's tabulated quadrupole moment Q (Stone, IAEA, INDC(NDS)-0833, 2021).", "The gradients are those of the magnetic state, whose order, uneven filling of the orbitals or slight distortion can give a site a gradient or an asymmetry that the structure's symmetry forbids. Where it makes a site's atoms differ, the largest is given. An NQR line leaves out the hyperfine field of that order, which would split it.", "In our tests on five metals of lanthanides with 4f in the core, each relaxed in both codes, our DFT code's and VASP's gradients at atoms other than the lanthanide and Pt differed by up to a quarter, and small ones and their asymmetries by more.", "Any hyperfine field from the 4f moments of Er is left out.", "The remaining notes are on the crystal's structure and ground state.", "Er is calculated as trivalent, with its 4f electrons held in the core, so their moment and levels are left out. Its PAW file is pslibrary's, regenerated with an added f projector that was set by agreement with VASP.", "r²SCAN can give a metal moments that are too large, or that the real one lacks, and can choose the wrong order."], "caution": "Some of these results are doubtful; see the notes after them.", "values": {"sites": {"Er": {"Vzz_1e21_V_per_m2": null}, "Ti": {"Vzz_1e21_V_per_m2": -0.37, "asymmetry": 0.0, "Vzz_axis": "along c", "isotope": "49Ti", "quadrupole_coupling_size_MHz": 2.23, "highest_NQR_line_MHz": 0.478}, "Ge": {"Vzz_1e21_V_per_m2": 1.34, "asymmetry": 0.0, "isotope": "73Ge", "quadrupole_coupling_size_MHz": 6.37, "highest_NQR_line_MHz": 1.06}}}, "structure": {"origin_choice": 2, "cell": {"a": 4.015, "c": 7.628}, "sites": [["Er", "2c", 0.25, 0.25, 0.3473], ["Ti", "2a", 0.75, 0.25, 0], ["Ge", "2c", 0.25, 0.25, 0.7535]], "relaxed_in": "r²SCAN", "starting_structure": "a measured one from the Crystallography Open Database"}, "ground_state": {"method": "r²SCAN", "program": "our DFT code", "energy_above_hull_meV_per_atom": 0, "magnetic_order_without_4f_moments": "ferromagnetic"}, "notes_on_the_results": {"notes": ["In 10²¹ V/m², Vzz comes out as −6.69 (asymmetry 0.00) at Er. That isn't given as a value, since the 4f electrons are frozen as a round shell, which leaves out their own gradient.", "At Ti, a coarser mesh of k-points changes the gradient by 6%.", "At Ge, a coarser mesh of k-points may change the gradient by up to a quarter, or by 0.04 × 10²¹ V/m² where it is small.", "The remaining notes are on the crystal's structure and ground state.", "Learned potentials relaxed some other structures of this formula and put them higher, and DFT didn't calculate them, so one may still be lower."]}, "run_times": {"this_property": ["Our DFT code, r²SCAN single point with electric field gradients, 2 runs (6 atoms, spin-polarised): 15 s (1,452 k-points) and 43 s (3,150 k-points) on 16 vCPUs (AMD EPYC)."]}}